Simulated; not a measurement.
{"formula": "Y2MgNi4Sn3", "space_group": "P-4m2", "property": "plasma frequency and Fermi velocity", "method": {"name": "r²SCAN", "program": "The DFT code and BoltzTraP2 26.3.1", "known_error": "In our tests on 28 metals, its plasma frequencies missed the measured ones by 13% in the median and were mostly too high, most of all in the magnets Fe and FeSn, at 1.7 and 2.6 times the measured."}, "notes": ["BoltzTraP2 interpolated the bands from 680 irreducible k-points. The sums over the Fermi surface are at 300 K, without spin–orbit coupling. The plasma frequency is Drude's, unscreened. All electrons are taken to have one mean free path λ, which isn't calculated. Correlations that make electrons heavier are left out."], "values": {"plasma_frequency_eV": 3.95, "rms_fermi_velocity_1e5_m_per_s": 4.37, "resistivity_times_mean_free_path_1e-16_ohm_m2": 14.4, "lowest_plasma_frequency_eV": 3.3, "highest_plasma_frequency_eV": 4.24, "resistivity_times_mean_free_path_along_best_axis_1e-16_ohm_m2": 12.2, "resistivity_times_mean_free_path_along_worst_axis_1e-16_ohm_m2": 22.5}, "structure": {"cell": {"a": 4.302, "c": 10.18}, "sites": [["Y", "2g", 0, 0.5, 0.2619], ["Mg", "1a", 0, 0, 0], ["Ni", "1c", 0.5, 0.5, 0.5], ["Ni", "1d", 0, 0, 0.5], ["Ni", "2g", 0, 0.5, 0.8673], ["Sn", "1b", 0.5, 0.5, 0], ["Sn", "2g", 0, 0.5, 0.6281]], "relaxed_in": "r²SCAN", "starting_structure": "a calculated one from the Alexandria database"}, "ground_state": {"method": "r²SCAN", "program": "dft", "energy_above_hull_meV_per_atom": 65, "magnetic_order": "none"}, "notes_on_the_results": {"notes": ["The plasma frequency is 4.24 eV in the ab plane and 3.30 along c, with a root mean square of 3.95. On their own k-mesh, these sums have 0.59 states per eV and atom at the Fermi level.", "The resistivity times λ is 12.2 × 10⁻¹⁶ Ω m² in the ab plane and 22.5 along c, with a harmonic mean of 14.4."]}, "run_times": {"this_property": ["r²SCAN single point with band energies (10 atoms, 256 k-points, bands at 50 k-points): 30 s on 4 vCPUs (AMD EPYC).", "r²SCAN single point with band energies, 6 runs (10 atoms, 256 k-points): from 15 s (bands at 126 k-points) to 36 s (bands at 320 k-points) on 16 vCPUs (AMD EPYC), summing to 2.5 min.", "BoltzTraP2, band interpolation and Boltzmann transport, 4 runs (10 atoms, 8 bands): from 4 s (50 irreducible k-points) to 8 s (680 irreducible k-points) on 4 vCPUs (AMD EPYC), summing to 23 s.", "Together these used 44 vCPU-minutes."]}}